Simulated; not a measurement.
{"formula": "RePO3Cl6", "space_group": "P2_1/c", "property": "orbital make-up of the electronic states", "method": {"name": "r²SCAN+rVV10, with Löwdin's projections of the states", "program": "our DFT code", "known_error": "In our tests on 61 crystals, our DFT code and VASP agreed within 0.05 eV on a centre and 1 point on a share nine times in ten, but another choice of orbitals often changes a share by 10 to 60% of itself, and typically moves a centre by 0.1 eV, or by 0.3 for an early metal's d and 0.7 for a metal's p."}, "notes": ["Our DFT code projects the states on free atoms' orbitals, made orthogonal by Löwdin's method, and our own script averages over energy, so counts and shares are approximate.", "A shell's centre is the mean energy of the middle 80% of its filled states, over all its element's atoms, and its marks are the means around their 10% and 90% points. Its count includes its share of the bonds, so a formally empty shell has one too.", "What a shell has below the lowest energy that is counted, as in the 2s bands of N, O and F, is left out, so its count can be short.", "Energies are from the valence-band top, and states are counted down to −12 eV. A shell may have gaps between its marks, so its centre is a mean and needn't be a level. Weight in a distant band can pull a mark far out, and the centre too.", "The shares of the highest filled and the lowest empty state are means over any states that are degenerate with them. Those within 0.3 eV can differ, since a flatter band nearby can outweigh that state.", "The rest of the states lies in shells that aren't named, such as most elements' outer s, or in no orbital, as between the atoms. Most metals' empty p shells aren't projected on, so their neighbours' counts and shares take in part of that weight.", "These states are calculated without spin–orbit coupling, which would split Re 5d.", "The remaining notes are on the crystal's structure and ground state.", "In a crystal of molecules, the gap in r²SCAN+rVV10 was typically 35 to 45% narrower than by G₀W₀ in our tests."], "values": {"filled_shells": {"Re 5d": {"electrons_per_atom": 4.1, "centre_eV": -4.82, "lower_mark_eV": -5.7, "upper_mark_eV": -4.1}, "P 3p": {"electrons_per_atom": 1.4, "centre_eV": -5.76, "lower_mark_eV": -6.3, "upper_mark_eV": -3.8}, "O 2p": {"electrons_per_atom": 4.6, "centre_eV": -3.33, "lower_mark_eV": -5.9, "upper_mark_eV": -1.2}, "Cl 3p": {"electrons_per_atom": 5.2, "centre_eV": -2.13, "lower_mark_eV": -5.2, "upper_mark_eV": -0.5}}, "shares_within_0.3_eV_of_the_valence_band_top_percent": {"Cl 3p": 97, "O 2p": 2, "the rest": 1}, "shares_within_0.3_eV_of_the_conduction_band_bottom_percent": {"Re 5d": 50, "O 2p": 27, "Cl 3p": 19, "the rest": 2}, "shares_of_the_highest_filled_state_percent": {"Cl 3p": 97, "O 2p": 2}, "shares_of_the_lowest_empty_state_percent": {"Re 5d": 51, "O 2p": 28, "Cl 3p": 18, "the rest": 3}}, "structure": {"cell": {"a": 6.129, "b": 12.276, "c": 13.318, "beta": 99.34}, "sites": [["Re", "4e", 0.1175, 0.2059, -0.0019], ["P", "4e", 0.4099, 0.0986, 0.6732], ["O", "4e", 0.0362, 0.6003, 0.5529], ["O", "4e", 0.2171, 0.2404, 0.3973], ["O", "4e", 0.3199, 0.1497, 0.5749], ["Cl", "4e", 0.0395, 0.185, 0.1663], ["Cl", "4e", 0.161, 0.6649, 0.0156], ["Cl", "4e", 0.1802, 0.0373, 0.7457], ["Cl", "4e", 0.396, 0.0253, 0.3464], ["Cl", "4e", 0.4374, 0.1144, 0.0573], ["Cl", "4e", 0.4108, 0.6976, 0.7295]], "relaxed_in": "r²SCAN+rVV10", "starting_structure": "a calculated one from the Materials Project"}, "ground_state": {"method": "r²SCAN+rVV10", "program": "our DFT code", "energy_above_hull_meV_per_atom": 24, "magnetic_order": "none"}, "run_times": {"this_property": ["Our DFT code, r²SCAN+rVV10 single point with density of states (44 atoms, 36 k-points, 225-point k-mesh for the density of states): 3.5 min on 16 vCPUs (Intel Xeon)."]}}